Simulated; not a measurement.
{"formula": "ZrNb3Ir6", "space_group": "P2_1/m", "property": "plasma frequency and Fermi velocity", "method": {"name": "r²SCAN", "program": "The DFT code and BoltzTraP2 26.3.1", "known_error": "In our tests on 28 metals, its plasma frequencies missed the measured ones by 13% in the median and were mostly too high, most of all in the magnets Fe and FeSn, at 1.7 and 2.6 times the measured."}, "notes": ["BoltzTraP2 interpolated the bands from 3729 irreducible k-points. The sums over the Fermi surface are at 300 K, without spin–orbit coupling. The plasma frequency is Drude's, unscreened. All electrons are taken to have one mean free path λ, which isn't calculated. Correlations that make electrons heavier are left out."], "values": {"plasma_frequency_eV": 3.39, "rms_fermi_velocity_1e5_m_per_s": 3.56, "resistivity_times_mean_free_path_1e-16_ohm_m2": 17.5, "lowest_plasma_frequency_eV": 2.76, "highest_plasma_frequency_eV": 4.27, "resistivity_times_mean_free_path_along_best_axis_1e-16_ohm_m2": 12.1, "resistivity_times_mean_free_path_along_worst_axis_1e-16_ohm_m2": 24.5}, "structure": {"cell": {"a": 8.732, "b": 3.998, "c": 9.057, "beta": 91.43}, "sites": [["Zr", "2e", 0.0561, 0.25, 0.3809], ["Nb", "2e", 0.2504, 0.25, 0.0165], ["Nb", "2e", 0.4426, 0.25, 0.5917], ["Nb", "2e", 0.6523, 0.25, 0.2087], ["Ir", "2e", 0.1514, 0.25, 0.7068], ["Ir", "2e", 0.3567, 0.25, 0.2965], ["Ir", "2e", 0.5463, 0.25, 0.8991], ["Ir", "2e", 0.7527, 0.25, 0.5073], ["Ir", "2e", 0.8444, 0.25, 0.8079], ["Ir", "2e", 0.9448, 0.25, 0.0922]], "relaxed_in": "r²SCAN", "starting_structure": "a calculated one from the Alexandria database"}, "ground_state": {"method": "r²SCAN", "program": "dft", "energy_above_hull_meV_per_atom": 47, "magnetic_order": "none"}, "notes_on_the_results": {"notes": ["The plasma frequency is 4.27 eV along b, 2.96 at 20° from the normal to the ab plane and 2.76 at 20° from a, with a root mean square of 3.39. On their own k-mesh, these sums have 0.55 states per eV and atom at the Fermi level.", "The resistivity times λ is 12.1 × 10⁻¹⁶ Ω m² along b, 21.1 at 19° from [101] and 24.5 at 21° from [10−1], with a harmonic mean of 17.5."]}, "run_times": {"this_property": ["r²SCAN single point with band energies, 16 runs (20 atoms, 150 k-points): from 29 s (bands at 72 k-points) to 3.7 min (bands at 621 k-points) on 16 vCPUs (Intel Xeon), summing to 22 min.", "BoltzTraP2, band interpolation and Boltzmann transport, 4 runs (20 atoms): from 3 s (13 bands, 72 irreducible k-points) to 14 s (14 bands, 1,332 irreducible k-points) on 4 vCPUs (AMD EPYC), summing to 24 s.", "BoltzTraP2, band interpolation and Boltzmann transport (20 atoms, 14 bands, 3,729 irreducible k-points): 28 s on 32 vCPUs (AMD EPYC).", "Together these used 6.1 vCPU-hours."]}}